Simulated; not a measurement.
{"formula": "C4H12F2Ga2N2O8P2", "space_group": "P-1", "property": "effective masses", "method": {"name": "r²SCAN+rVV10 without spin–orbit coupling or phonons, as the bare bands' conductivity masses, averaged over each edge's carriers at 300 K", "program": "The DFT code and BoltzTraP2 26.3.1", "known_error": "We have no test on bands as narrow as its holes', whose masses depend strongly on the functional, and whose real carriers often hop as small polarons, while in our tests the electrons' masses of 12 semiconductors were 8% off HSE06's."}, "notes": ["The layers lie in the ab plane.", "A carrier's mass is the harmonic mean over directions.", "The distance to the next band is the least at one k-point, among the states within 0.1 eV of the edge.", "Values are capped at 50 mₑ. A heavier mass is only rough, and the interpolation's noise can make it far too light.", "Coordinates of k are in the reciprocal axes of the conventional cell.", "The remaining notes are on the crystal's structure and ground state.", "The gap in r²SCAN+rVV10 is typically 20 to 30% too narrow, by our tests."], "structure": {"cell": {"a": 5.037, "b": 6.295, "c": 8.88, "alpha": 77.1, "beta": 79.74, "gamma": 89.31}, "sites": [["N", "2i", 0.1438, 0.4997, 0.3458], ["H", "2i", -0.0072, 0.4652, 0.2889], ["H", "2i", 0.07, 0.8358, 0.2949], ["H", "2i", 0.1974, 0.1664, 0.438], ["H", "2i", 0.2627, 0.7487, 0.4449], ["H", "2i", 0.3235, 0.5154, 0.2656], ["H", "2i", 0.3396, 0.3477, 0.5295], ["Ga", "2i", 0.3335, 0.8061, 0.8571], ["C", "2i", 0.0897, 0.7087, 0.3972], ["C", "2i", 0.1642, 0.3148, 0.4809], ["P", "2i", 0.2383, 0.2746, 0.9371], ["O", "2i", 0.0712, 0.7531, 0.0378], ["O", "2i", 0.3183, 0.2558, 0.0994], ["O", "2i", 0.3165, 0.5002, 0.8265], ["O", "2i", 0.381, 0.111, 0.8499], ["F", "2i", 0.2653, 0.8763, 0.6593]], "relaxed_in": "r²SCAN+rVV10", "starting_structure": "a measured one from the Crystallography Open Database"}, "values": {"electron_mass_mₑ": 0.72, "electron_masses_by_direction_mₑ": {"at 14° from [1−10]": 0.57, "at 27° from the normal to the bc plane": 0.65, "at 11° from c": 1.1}, "electron_mass_within_layers_mₑ": 0.62, "electron_density_of_states_mass_mₑ": 0.73, "effective_density_of_conduction_states_at_300_K_per_cm3": 1.6e+19, "conduction_bottom_at": "Γ", "distance_to_the_next_conduction_band_eV": 1.36, "hole_mass_mₑ": 8.2, "hole_masses_by_direction_mₑ": {"along b": 3.0, "at 3° from a": 32, "at 3° from the normal to the ab plane": "over 50"}, "hole_mass_within_layers_mₑ": 5.5, "hole_density_of_states_mass_mₑ": 12, "effective_density_of_valence_states_at_300_K_per_cm3": 1.1e+21, "valence_top_at": "zone-boundary point k = (0, 0, 0.5)", "distance_to_the_next_valence_band_eV": 0.05}, "ground_state": {"method": "r²SCAN+rVV10", "program": "dft", "energy_above_hull_meV_per_atom": 65, "magnetic_order": "none"}, "notes_on_the_results": {"notes": ["The valence band comes within 0.02 eV of its top at Γ too.", "Holes, whose edge lies at the zone-boundary point k = (0, 0, 0.5): 3.04 mₑ along b, 32.1 at 3° from a and 260 at 3° from the normal to the ab plane, with a harmonic mean of 8.24. Within the layers the mass runs from 3.04 mₑ along b to 32.1 along a, with a harmonic mean of 5.55. Their band comes within 0.02 eV of that edge at Γ, where the gap counts as direct. Their density-of-states mass, with all bands and valleys, is 12.3 mₑ. At the edge's own wavevector, the next band lies 0.28 eV lower. Among the states within 0.1 eV of the edge, that vertical distance falls to about 0.05 eV."]}, "run_times": {"this_property": ["r²SCAN+rVV10 single point with band energies, 5 runs (32 atoms, 40 k-points): from 15 s to 18 s (both of those: bands at 320 k-points) on 16 vCPUs (AMD EPYC), summing to 85 s.", "BoltzTraP2, band interpolation and Boltzmann transport (32 atoms, 5 bands, 630 irreducible k-points): 7 s on 4 vCPUs (Intel Xeon).", "Together these used 23 vCPU-minutes."]}}